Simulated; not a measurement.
{"property": "segregation of a dopant, solute or vacancy to a planar fault", "host": "Cu", "host_structure": "fcc", "fault": "coherent twin boundary on (1 1 1)", "guest": "Se on a site of Cu", "series": ["Guests on sites of Cu at the coherent twin boundary on (1 1 1) in fcc Cu"], "definition": "A segregation energy is that of the cell with the guest at a site, less that with it at the reference, 8.3 Å from the fault's middle. A negative one means that the fault binds the guest.", "method": "r²SCAN, with plane waves and PAW, in a fixed periodic cell of 192 sites, in which the faults lie 17 Å apart and the guest 8.8 Å from its images. The learned potential PET-MAD, which knows no charge, relaxed 15 starts, with the guest or its neighbours pushed off each site. r²SCAN relaxed every atom, from each ideal site, keeping each start's symmetry. The plane waves faded out smoothly about a cutoff of 450 eV, with Gaussian smearing of 0.2 eV, and energies are taken to zero width. It was relaxed on 4×4×1 k-points, and its energy is on 7×7×2. The DFT code's search for lower electronic states ran on each final structure, on the coarser mesh, and included magnetic ones. PBEsol and RPBE repeated the main sites as single points on r²SCAN's structures, at 360 and 360 eV. The structures were scaled by 0.997 for PBEsol and 1.027 for RPBE, which brings the pure host to that functional's own volume. There is no spin–orbit coupling, and no vibration or temperature. Neighbours are listed out to 3.08 Å, or to 1.22 times the nearest one's distance if that is more.", "known_errors": "No segregation energy has been checked directly. The changes that they imply in an intrinsic fault's energy missed their check against four measured alloys of Cu and Ag, with 5 to 10% of solute: all fell, as measured, but the median error was 75% (8 mJ/m²), and the three of Cu fell too far. Wider or longer cells, or denser k-meshes, moved the energies of ten substitutional solutes in nonmagnetic elemental metals by 0.005 eV (5%) on average, and at most by 0.02. Larger cells weren't tried in compounds. A search with three times the starts and no symmetry changed one of 13 cases drawn at random, none of them an interstitial, by over 0.01 eV. That was Ni in TiN, by 0.06, which can leave its site in several directions. A metal's expansion is an estimate, corrected by the finer mesh's stress and a guessed stiffness, and can differ by 0.05 Å from its relaxed structure's.", "segregation_energy_on_the_site_nearest_the_fault's_middle_eV": {"r2SCAN": -0.076, "PBEsol": -0.077, "RPBE": -0.064}, "agreement": "The methods agree on the sign. They span 0.013, or 18% of their mean size.", "sites": [{"height_ang": 0.0, "segregation_energy_eV": {"r2SCAN": -0.076, "PBEsol": -0.077, "RPBE": -0.064}, "r2SCAN": {"without_the_guest": {"stacking": "hexagonal", "neighbours_ang": "12 Cu at 2.530", "bader_charge_e": 0.0}, "neighbours_ang": "6 Cu at 2.586, 6 Cu at 2.604", "move_off_the_site_ang": 0.0, "bader_charge_e": -0.54, "segregation_on_the_coarser_mesh_eV": -0.07}}, {"height_ang": -2.07, "segregation_energy_eV": {"r2SCAN": -0.073, "PBEsol": -0.074, "RPBE": -0.06}, "r2SCAN": {"without_the_guest": {"stacking": "cubic", "neighbours_ang": "9 Cu at 2.528, 3 Cu at 2.532", "bader_charge_e": 0.0}, "neighbours_ang": "6 Cu at 2.584, 3 Cu at 2.598, 3 Cu at 2.614", "move_off_the_site_ang": 0.01, "bader_charge_e": -0.54, "segregation_on_the_coarser_mesh_eV": -0.065}}, {"height_ang": -4.13, "segregation_energy_eV": {"r2SCAN": 0.0}, "r2SCAN": {"without_the_guest": {"stacking": "cubic", "neighbours_ang": "12 Cu at 2.528", "bader_charge_e": 0.0}, "neighbours_ang": "6 Cu at 2.584, 3 Cu at 2.602, 3 Cu at 2.608", "move_off_the_site_ang": 0.0, "bader_charge_e": -0.53, "segregation_on_the_coarser_mesh_eV": -0.001}}, {"height_ang": -6.2, "segregation_energy_eV": {"r2SCAN": 0.002}, "r2SCAN": {"without_the_guest": {"stacking": "cubic", "neighbours_ang": "12 Cu at 2.528", "bader_charge_e": 0.0}, "neighbours_ang": "6 Cu at 2.584, 6 Cu at 2.605", "move_off_the_site_ang": 0.0, "bader_charge_e": -0.54, "segregation_on_the_coarser_mesh_eV": -0.008}}, {"height_ang": -8.26, "role": "the reference", "stands_at_eV": 0.0, "r2SCAN": {"without_the_guest": {"stacking": "cubic", "neighbours_ang": "12 Cu at 2.528", "bader_charge_e": 0.0}, "neighbours_ang": "6 Cu at 2.584, 6 Cu at 2.605", "move_off_the_site_ang": 0.0, "bader_charge_e": -0.54}}], "change_in_the_fault's_energy_for_each_percent_of_those_sites_mJ_per_m2": {"about": "It's an estimate for dilute guests spread at random, with no segregation. One part sums the energies on the 5 atomic planes of Cu nearest the fault, and is uncertain by about 0.7, from the reference alone. The other is from the fault's own stress, as each per cent changes the lattice by +0.226%, taken as alike along all axes.", "r2SCAN": -6.1, "its_parts": {"from_the_sites": -6.5, "from_the_lattice": 0.4}}, "relaxation_volume_at_the_reference_from_the_cell's_pressure_r2SCAN_ang3": 7.8, "clean_fault_r2SCAN": {"energy_mJ_per_m2": 24.3, "expansion_along_the_normal_ang": 0.01, "volume_for_each_site_ang3": 11.43}, "perfect_crystal_r2SCAN": {"space_group": "Fm-3m (225)", "unstrained_cell_to_which_the_indices_refer": {"a_ang": 3.576, "b_ang": 3.576, "c_ang": 3.576, "alpha": 90.0, "beta": 90.0, "gamma": 90.0}, "bulk_modulus_at_fixed_shape_and_sites_GPa": 162}, "structures_r2SCAN": {"about": "The atoms are those nearest the guest, in Å from it, with z along the fault's normal.", "cell_ang": [[7.585, -4.379, 0.0], [0.0, 8.759, 0.0], [0.0, 0.0, 33.043]], "at_a_height_of_0.0_ang": ["Se 0.000 0.000 0.000", "Cu 1.295 2.238 0.000", "Cu 2.586 0.002 0.000", "Cu -1.291 -2.240 0.000", "Cu 1.291 -2.240 0.000", "Cu -2.586 0.002 0.000", "Cu -1.295 2.238 0.000", "Cu -1.293 0.747 -2.133", "Cu -1.293 0.747 2.133", "Cu 0.000 -1.493 -2.133", "Cu 0.000 -1.493 2.133", "Cu 1.293 0.747 -2.133", "Cu 1.293 0.747 2.133", "Cu -2.538 -1.465 -2.093", "Cu -2.538 -1.465 2.093", "Cu 2.538 -1.465 -2.093", "Cu 2.538 -1.465 2.093", "Cu 0.000 2.930 -2.093", "Cu 0.000 2.930 2.093", "Cu -3.791 -2.189 0.000", "Cu 0.000 4.378 0.000", "Cu 3.791 -2.189 0.000", "Cu -2.531 2.923 -2.090", "Cu -2.531 2.923 2.090", "Cu 1.266 -3.654 -2.090", "Cu 1.266 -3.654 2.090", "Cu -1.266 -0.731 -4.165", "Cu -1.266 -0.731 4.165", "Cu 0.000 1.462 -4.165", "Cu 0.000 1.462 4.165"], "at_the_reference": ["Se 0.000 0.000 0.000", "Cu 1.292 2.238 0.000", "Cu 2.584 0.000 0.000", "Cu -1.292 -2.238 0.000", "Cu 1.292 -2.238 0.000", "Cu -2.584 0.000 0.000", "Cu -1.292 2.238 0.000", "Cu 1.293 0.747 -2.135", "Cu -1.293 -0.747 2.135", "Cu 1.293 -0.747 2.135", "Cu 0.000 -1.494 -2.135", "Cu 0.000 1.494 2.135", "Cu -1.293 0.747 -2.135", "Cu 2.540 1.466 2.094", "Cu -2.540 -1.466 -2.094", "Cu 0.000 -2.933 2.094", "Cu 2.540 -1.466 -2.094", "Cu -2.540 1.466 2.094", "Cu 0.000 2.933 -2.094", "Cu 3.793 2.190 0.000", "Cu 0.000 4.379 0.000", "Cu 3.793 -2.190 0.000", "Cu 2.530 -2.923 2.083", "Cu 1.266 -3.652 -2.083", "Cu -1.266 3.652 2.083", "Cu -2.530 2.923 -2.083", "Cu 1.266 0.731 4.164", "Cu -1.266 -0.731 -4.164", "Cu 0.000 -1.462 4.164", "Cu 1.266 -0.731 -4.164"]}, "run_times": ["r²SCAN relaxation of the perfect crystal, in the DFT code (1 atoms): 12 s on 8 vCPUs (AMD EPYC).", "r²SCAN relaxation of a fault, with single points of it and of the perfect crystal, in the DFT code, in which at least one calculation stopped for want of memory (16 atoms): 551 s on 16 vCPUs (AMD EPYC).", "a search of a guest's sites and forms on the learned potential PET-MAD (192 atoms): 101 s on 16 vCPUs (AMD EPYC).", "r²SCAN runs of the wide cell without a guest, in the DFT code, 2 runs (192 atoms): 73 to 359 s each on 16 vCPUs (AMD EPYC).", "r²SCAN relaxation and single point of a guest at one site, in the DFT code, 5 runs (192 atoms): 1,474 to 2,158 s each on 16 vCPUs (AMD EPYC).", "PBEsol search for the perfect crystal's volume, in the DFT code (1 atoms): 4 s on 8 vCPUs (AMD EPYC).", "PBEsol single points on r²SCAN's structures, in the DFT code, 3 runs (192 atoms): 467 to 662 s each on 16 vCPUs (AMD EPYC).", "RPBE search for the perfect crystal's volume, in the DFT code (1 atoms): 6 s on 8 vCPUs (AMD EPYC).", "RPBE single points on r²SCAN's structures, in the DFT code, 3 runs (192 atoms): 450 to 644 s each on 16 vCPUs (AMD EPYC)."]}